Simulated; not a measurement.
{"series": "Atoms on a site of W, in monolayer WTe₂", "what_changes": "what is put in", "about": "These values are gathered from the members' own records, and the series may have further members that aren't given here. A pair of members is compared in the methods that have both. The methods disagree on it if two put it in opposite orders, each by more than any stated margin, and it's otherwise too close to tell if one is within that margin. Signs are counted likewise. A percentage is null where the mean size is within the margin. Agreement between methods doesn't show that they're right.", "quantities": [{"quantity": "the neutral defect's formation energy, with every element from its own phase, in eV", "methods_and_checks": ["Plane-wave DFT, of single defects or pairs in free-standing monolayers, in cells of 72 to 252 sites at Γ, with no spin–orbit coupling. Each charge's lowest shape and spin was searched for, and charged cells are corrected to a lone defect. HSE06, r²SCAN+rVV10 and rev-vdW-DF2 are relaxed on their own lattices. The screened hybrid, whose exact exchange follows the sheet's screening, is a single point on HSE06's structure. X_Y is X on a site of Y, v a vacancy, ad an adatom and i an interstitial. The levels missed their lab check, by about 15% of the gap against 12 that were measured on substrates, and ordered those no better than chance. HSE06's type of doping was right in 24 of 26 cases. No formation energy was checked against a measurement."], "members": [{"member": "v_W", "HSE06": 3.7, "r²SCAN+rVV10": 3.26, "rev-vdW-DF2": 3.23}, {"member": "Al_W", "HSE06": 1.74, "r²SCAN+rVV10": 1.57, "rev-vdW-DF2": 1.69}, {"member": "Ti_W", "HSE06": -1.15, "r²SCAN+rVV10": -1.31, "rev-vdW-DF2": -1.07}, {"member": "V_W", "note": "Its reservoir is a metal that HSE06 suits poorly.", "HSE06": -0.59, "r²SCAN+rVV10": -0.63, "rev-vdW-DF2": -0.49}, {"member": "Cr_W", "note": "Its reservoir is a metal that HSE06 suits poorly.", "HSE06": 0.41, "r²SCAN+rVV10": 0.05, "rev-vdW-DF2": 0.07}, {"member": "Mn_W", "note": "Its reservoir is a metal that HSE06 suits poorly.", "HSE06": 0.76, "r²SCAN+rVV10": 0.3, "rev-vdW-DF2": 0.52}, {"member": "Fe_W", "note": "Its reservoir is a metal that HSE06 suits poorly.", "HSE06": 1.75, "r²SCAN+rVV10": 1.35, "rev-vdW-DF2": 1.0}, {"member": "Co_W", "note": "Its reservoir is a metal that HSE06 suits poorly. At the charge 0, r²SCAN+rVV10 has another shape or spin than HSE06, and rev-vdW-DF2 starts from that.", "HSE06": 1.8, "r²SCAN+rVV10": 1.54, "rev-vdW-DF2": 1.28}, {"member": "Ni_W", "note": "Its reservoir is a metal that HSE06 suits poorly.", "HSE06": 1.94, "r²SCAN+rVV10": 1.71, "rev-vdW-DF2": 1.64}, {"member": "Y_W", "HSE06": -1.11, "r²SCAN+rVV10": -1.4, "rev-vdW-DF2": -1.01}, {"member": "Zr_W", "HSE06": -1.61, "r²SCAN+rVV10": -1.76, "rev-vdW-DF2": -1.48}, {"member": "Nb_W", "note": "The defect overlaps its images, so this value depends on the cell's size. In r²SCAN+rVV10 it moves by +0.13 eV from Γ to the zone's boundary. In rev-vdW-DF2 a carrier spreads over the cell, unlike in HSE06.", "HSE06": -1.21, "r²SCAN+rVV10": -1.27, "rev-vdW-DF2": -1.06}, {"member": "Mo_W", "HSE06": -0.62, "r²SCAN+rVV10": -0.68, "rev-vdW-DF2": -0.6}, {"member": "Ru_W", "note": "Its reservoir is a metal that HSE06 suits poorly.", "HSE06": 0.31, "r²SCAN+rVV10": 0.52, "rev-vdW-DF2": 0.6}, {"member": "Sn_W", "HSE06": 2.97, "r²SCAN+rVV10": 2.6, "rev-vdW-DF2": 2.58}, {"member": "Te_W", "HSE06": 3.78, "r²SCAN+rVV10": 3.43, "rev-vdW-DF2": 3.26}, {"member": "Hf_W", "HSE06": -1.29, "r²SCAN+rVV10": -1.42, "rev-vdW-DF2": -1.14}, {"member": "Ta_W", "HSE06": -0.85, "r²SCAN+rVV10": -0.86, "rev-vdW-DF2": -0.69}, {"member": "Re_W", "note": "Its reservoir is a metal that HSE06 suits poorly.", "HSE06": 0.83, "r²SCAN+rVV10": 0.89, "rev-vdW-DF2": 0.96}], "agreement": {"margin": 0.1, "all methods": {"on_each_member's_sign": {"agree": 18, "disagree": 0, "too_close_to_tell": 1}, "on_each_pair's_order": {"agree": 154, "disagree": 1, "too_close_to_tell": 16}}, "r²SCAN+rVV10 against HSE06": {"on_each_member's_sign": {"agree": 18, "disagree": 0, "too_close_to_tell": 1}, "on_each_pair's_order": {"agree": 158, "disagree": 1, "too_close_to_tell": 12}, "mean_difference": -0.193, "mean_absolute_difference_as_percent_of_the_mean_size": 14.8, "mean_absolute_difference_in_changes_between_members_as_percent_of_their_mean_size": 10.6}, "rev-vdW-DF2 against HSE06": {"on_each_member's_sign": {"agree": 18, "disagree": 0, "too_close_to_tell": 1}, "on_each_pair's_order": {"agree": 155, "disagree": 0, "too_close_to_tell": 16}, "mean_difference": -0.119, "mean_absolute_difference_as_percent_of_the_mean_size": 17.2, "mean_absolute_difference_in_changes_between_members_as_percent_of_their_mean_size": 17.3}}}, {"quantity": "the (+1/0) level, in eV above the middle of each method's own gap", "methods_and_checks": ["Plane-wave DFT, of single defects or pairs in free-standing monolayers, in cells of 72 to 252 sites at Γ, with no spin–orbit coupling. Each charge's lowest shape and spin was searched for, and charged cells are corrected to a lone defect. HSE06, r²SCAN+rVV10 and rev-vdW-DF2 are relaxed on their own lattices. The screened hybrid, whose exact exchange follows the sheet's screening, is a single point on HSE06's structure. X_Y is X on a site of Y, v a vacancy, ad an adatom and i an interstitial. The levels missed their lab check, by about 15% of the gap against 12 that were measured on substrates, and ordered those no better than chance. HSE06's type of doping was right in 24 of 26 cases. No formation energy was checked against a measurement."], "members": [{"member": "v_W", "note": "HSE06's gap is 1.53 eV.", "HSE06": -0.6, "screened hybrid": -0.6, "r²SCAN+rVV10": -0.55, "rev-vdW-DF2": -0.45}, {"member": "Al_W", "note": "HSE06's gap is 1.53 eV.", "HSE06": -0.76, "screened hybrid": -0.72, "r²SCAN+rVV10": -0.68, "rev-vdW-DF2": -0.6}, {"member": "Ti_W", "note": "HSE06's gap is 1.53 eV.", "HSE06": -0.82, "screened hybrid": -0.79, "r²SCAN+rVV10": -0.75, "rev-vdW-DF2": -0.77}, {"member": "V_W", "note": "HSE06's gap is 1.53 eV. The defect overlaps its images, so this value depends on the cell's size. In r²SCAN+rVV10 it moves by -0.20 eV from Γ to the zone's boundary. At the charge +1, r²SCAN+rVV10 has another shape or spin than HSE06, and rev-vdW-DF2 starts from that.", "HSE06": -0.87, "screened hybrid": -0.85, "r²SCAN+rVV10": -0.82, "rev-vdW-DF2": -0.76}, {"member": "Cr_W", "note": "HSE06's gap is 1.53 eV.", "HSE06": -0.88, "screened hybrid": -0.84}, {"member": "Mn_W", "note": "HSE06's gap is 1.53 eV.", "HSE06": -0.42, "screened hybrid": -0.39, "r²SCAN+rVV10": -0.39, "rev-vdW-DF2": -0.38}, {"member": "Fe_W", "note": "HSE06's gap is 1.53 eV.", "HSE06": -0.47, "screened hybrid": -0.53, "r²SCAN+rVV10": -0.49, "rev-vdW-DF2": -0.37}, {"member": "Co_W", "note": "HSE06's gap is 1.53 eV. At the charge +1, r²SCAN+rVV10 has another shape or spin than HSE06, and rev-vdW-DF2 starts from that. At the charge 0, r²SCAN+rVV10 has another shape or spin than HSE06, and rev-vdW-DF2 starts from that.", "HSE06": -0.49, "screened hybrid": -0.46, "r²SCAN+rVV10": -0.42, "rev-vdW-DF2": -0.46}, {"member": "Ni_W", "note": "HSE06's gap is 1.53 eV. At the charge +1, r²SCAN+rVV10 has another shape or spin than HSE06, and rev-vdW-DF2 starts from that.", "HSE06": -0.44, "screened hybrid": -0.4, "r²SCAN+rVV10": -0.4, "rev-vdW-DF2": -0.42}, {"member": "Y_W", "note": "HSE06's gap is 1.53 eV.", "HSE06": -0.89, "screened hybrid": -0.85, "r²SCAN+rVV10": -0.78, "rev-vdW-DF2": -0.72}, {"member": "Zr_W", "note": "HSE06's gap is 1.53 eV. At the charge +1, r²SCAN+rVV10 has another shape or spin than HSE06, and rev-vdW-DF2 starts from that.", "HSE06": -0.86, "screened hybrid": -0.83, "r²SCAN+rVV10": -0.76}, {"member": "Nb_W", "note": "HSE06's gap is 1.53 eV. The defect overlaps its images, so this value depends on the cell's size.", "HSE06": -0.94, "screened hybrid": -0.88}, {"member": "Mo_W", "note": "No such level was found in or near the gap."}, {"member": "Ru_W", "note": "HSE06's gap is 1.53 eV.", "HSE06": -0.39, "screened hybrid": -0.32, "r²SCAN+rVV10": -0.31, "rev-vdW-DF2": -0.34}, {"member": "Sn_W", "note": "HSE06's gap is 1.53 eV. At the charge +1, r²SCAN+rVV10 has another shape or spin than HSE06, and rev-vdW-DF2 starts from that.", "HSE06": -0.54, "screened hybrid": -0.51, "r²SCAN+rVV10": -0.52, "rev-vdW-DF2": -0.56}, {"member": "Te_W", "note": "HSE06's gap is 1.53 eV.", "HSE06": -0.64, "screened hybrid": -0.61, "r²SCAN+rVV10": -0.56, "rev-vdW-DF2": -0.58}, {"member": "Hf_W", "note": "HSE06's gap is 1.53 eV. At the charge +1, r²SCAN+rVV10 has another shape or spin than HSE06, and rev-vdW-DF2 starts from that.", "HSE06": -0.85, "screened hybrid": -0.81, "r²SCAN+rVV10": -0.76, "rev-vdW-DF2": -0.71}, {"member": "Ta_W", "note": "HSE06's gap is 1.53 eV. The defect overlaps its images, so this value depends on the cell's size. In r²SCAN+rVV10 it moves by -0.18 eV from Γ to the zone's boundary.", "HSE06": -0.93, "screened hybrid": -0.88, "r²SCAN+rVV10": -0.8}, {"member": "Re_W", "note": "HSE06's gap is 1.53 eV.", "HSE06": 0.0, "screened hybrid": 0.03, "r²SCAN+rVV10": 0.02, "rev-vdW-DF2": 0.07}], "agreement": {"margin": 0.1, "all methods": {"on_each_member's_sign": {"agree": 17, "disagree": 0, "too_close_to_tell": 1}, "on_each_pair's_order": {"agree": 98, "disagree": 0, "too_close_to_tell": 55}}, "screened hybrid against HSE06": {"on_each_member's_sign": {"agree": 17, "disagree": 0, "too_close_to_tell": 1}, "on_each_pair's_order": {"agree": 104, "disagree": 0, "too_close_to_tell": 49}, "mean_difference": 0.0306, "mean_absolute_difference_as_percent_of_the_mean_size": 5.7, "mean_absolute_difference_in_changes_between_members_as_percent_of_their_mean_size": 8.8}, "r²SCAN+rVV10 against HSE06": {"on_each_member's_sign": {"agree": 15, "disagree": 0, "too_close_to_tell": 1}, "on_each_pair's_order": {"agree": 83, "disagree": 0, "too_close_to_tell": 37}, "mean_difference": 0.0625, "mean_absolute_difference_as_percent_of_the_mean_size": 10.4, "mean_absolute_difference_in_changes_between_members_as_percent_of_their_mean_size": 15.7}, "rev-vdW-DF2 against HSE06": {"on_each_member's_sign": {"agree": 13, "disagree": 0, "too_close_to_tell": 1}, "on_each_pair's_order": {"agree": 61, "disagree": 0, "too_close_to_tell": 30}, "mean_difference": 0.0807, "mean_absolute_difference_as_percent_of_the_mean_size": 14.3, "mean_absolute_difference_in_changes_between_members_as_percent_of_their_mean_size": 24.7}}}, {"quantity": "the (0/-1) level, in eV above the middle of each method's own gap", "methods_and_checks": ["Plane-wave DFT, of single defects or pairs in free-standing monolayers, in cells of 72 to 252 sites at Γ, with no spin–orbit coupling. Each charge's lowest shape and spin was searched for, and charged cells are corrected to a lone defect. HSE06, r²SCAN+rVV10 and rev-vdW-DF2 are relaxed on their own lattices. The screened hybrid, whose exact exchange follows the sheet's screening, is a single point on HSE06's structure. X_Y is X on a site of Y, v a vacancy, ad an adatom and i an interstitial. The levels missed their lab check, by about 15% of the gap against 12 that were measured on substrates, and ordered those no better than chance. HSE06's type of doping was right in 24 of 26 cases. No formation energy was checked against a measurement."], "members": [{"member": "v_W", "note": "HSE06's gap is 1.53 eV.", "HSE06": 0.09, "screened hybrid": 0.08, "r²SCAN+rVV10": 0.12, "rev-vdW-DF2": 0.18}, {"member": "Al_W", "note": "HSE06's gap is 1.53 eV.", "HSE06": 0.09, "screened hybrid": 0.08, "r²SCAN+rVV10": 0.08, "rev-vdW-DF2": 0.05}, {"member": "Ti_W", "note": "HSE06's gap is 1.53 eV.", "HSE06": -0.17, "screened hybrid": -0.15, "r²SCAN+rVV10": -0.13, "rev-vdW-DF2": -0.13}, {"member": "V_W", "note": "HSE06's gap is 1.53 eV. In r²SCAN+rVV10 with spin–orbit coupling a carrier spreads over the cell, unlike in HSE06.", "HSE06": -0.21, "screened hybrid": -0.19, "r²SCAN+rVV10": -0.17, "rev-vdW-DF2": -0.17}, {"member": "Cr_W", "note": "HSE06's gap is 1.53 eV.", "HSE06": 0.34, "screened hybrid": 0.39, "r²SCAN+rVV10": 0.39, "rev-vdW-DF2": 0.52}, {"member": "Mn_W", "note": "HSE06's gap is 1.53 eV.", "HSE06": 0.23, "screened hybrid": 0.25, "r²SCAN+rVV10": 0.26, "rev-vdW-DF2": 0.35}, {"member": "Fe_W", "note": "HSE06's gap is 1.53 eV.", "HSE06": 0.15, "screened hybrid": 0.35, "r²SCAN+rVV10": 0.25, "rev-vdW-DF2": 0.36}, {"member": "Co_W", "note": "HSE06's gap is 1.53 eV. At the charge 0, r²SCAN+rVV10 has another shape or spin than HSE06, and rev-vdW-DF2 starts from that. At the charge -1, r²SCAN+rVV10 has another shape or spin than HSE06, and rev-vdW-DF2 starts from that.", "HSE06": 0.21, "screened hybrid": 0.27, "r²SCAN+rVV10": 0.27, "rev-vdW-DF2": 0.29}, {"member": "Ni_W", "note": "HSE06's gap is 1.53 eV.", "HSE06": 0.19, "screened hybrid": 0.22, "r²SCAN+rVV10": 0.23, "rev-vdW-DF2": 0.25}, {"member": "Y_W", "note": "HSE06's gap is 1.53 eV.", "HSE06": -0.06, "screened hybrid": -0.04, "r²SCAN+rVV10": -0.02, "rev-vdW-DF2": -0.05}, {"member": "Zr_W", "note": "HSE06's gap is 1.53 eV.", "HSE06": -0.23, "screened hybrid": -0.2, "r²SCAN+rVV10": -0.17, "rev-vdW-DF2": -0.15}, {"member": "Nb_W", "note": "HSE06's gap is 1.53 eV. The defect overlaps its images, so this value depends on the cell's size. In r²SCAN+rVV10 it moves by -0.13 eV from Γ to the zone's boundary. In rev-vdW-DF2 and r²SCAN+rVV10 with spin–orbit coupling a carrier spreads over the cell, unlike in HSE06.", "HSE06": -0.34, "screened hybrid": -0.29, "r²SCAN+rVV10": -0.23, "rev-vdW-DF2": -0.2}, {"member": "Mo_W", "note": "No such level was found in or near the gap."}, {"member": "Ru_W", "note": "HSE06's gap is 1.53 eV.", "HSE06": 0.48, "screened hybrid": 0.52, "r²SCAN+rVV10": 0.51, "rev-vdW-DF2": 0.55}, {"member": "Sn_W", "note": "HSE06's gap is 1.53 eV.", "HSE06": 0.05, "screened hybrid": 0.08, "r²SCAN+rVV10": 0.08, "rev-vdW-DF2": 0.09}, {"member": "Te_W", "note": "HSE06's gap is 1.53 eV.", "HSE06": 0.14, "screened hybrid": 0.17, "r²SCAN+rVV10": 0.19, "rev-vdW-DF2": 0.22}, {"member": "Hf_W", "note": "HSE06's gap is 1.53 eV.", "HSE06": -0.21, "screened hybrid": -0.18, "r²SCAN+rVV10": -0.15, "rev-vdW-DF2": -0.14}, {"member": "Ta_W", "note": "HSE06's gap is 1.53 eV. In r²SCAN+rVV10 with spin–orbit coupling a carrier spreads over the cell, unlike in HSE06.", "HSE06": -0.32, "screened hybrid": -0.28, "r²SCAN+rVV10": -0.22, "rev-vdW-DF2": -0.2}, {"member": "Re_W", "note": "HSE06's gap is 1.53 eV.", "HSE06": 0.61, "screened hybrid": 0.65, "r²SCAN+rVV10": 0.63, "rev-vdW-DF2": 0.56}], "agreement": {"margin": 0.1, "all methods": {"on_each_member's_sign": {"agree": 14, "disagree": 0, "too_close_to_tell": 4}, "on_each_pair's_order": {"agree": 108, "disagree": 0, "too_close_to_tell": 45}}, "screened hybrid against HSE06": {"on_each_member's_sign": {"agree": 14, "disagree": 0, "too_close_to_tell": 4}, "on_each_pair's_order": {"agree": 119, "disagree": 0, "too_close_to_tell": 34}, "mean_difference": 0.0383, "mean_absolute_difference_as_percent_of_the_mean_size": 17.7, "mean_absolute_difference_in_changes_between_members_as_percent_of_their_mean_size": 11.9}, "r²SCAN+rVV10 against HSE06": {"on_each_member's_sign": {"agree": 14, "disagree": 0, "too_close_to_tell": 4}, "on_each_pair's_order": {"agree": 115, "disagree": 0, "too_close_to_tell": 38}, "mean_difference": 0.0489, "mean_absolute_difference_as_percent_of_the_mean_size": 21.8, "mean_absolute_difference_in_changes_between_members_as_percent_of_their_mean_size": 10.5}, "rev-vdW-DF2 against HSE06": {"on_each_member's_sign": {"agree": 14, "disagree": 0, "too_close_to_tell": 4}, "on_each_pair's_order": {"agree": 110, "disagree": 0, "too_close_to_tell": 43}, "mean_difference": 0.0744, "mean_absolute_difference_as_percent_of_the_mean_size": 36.9, "mean_absolute_difference_in_changes_between_members_as_percent_of_their_mean_size": 23.9}}}]}